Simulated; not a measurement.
{"formula": "Yb3Al5O12", "space_group": "Ia-3d", "property": "magnetic ordering temperature, exchange couplings and magnons", "method": {"name": "r²SCAN fit to collinear orders' energies, with a classical Monte Carlo", "program": "The DFT code and UppASD 6.0.2", "known_error": "Our tests had too few crystals with such spins to give its error."}, "notes": ["These values belong to the calculated collinear order, which may well not be the real one, and another order would have others.", "The couplings are from the energies of collinear orders, with the relaxed crystal held. 11 runs were made, in cells of up to 160 atoms. The k-meshes have 8 to 27 points.", "The Curie–Weiss temperature is much rougher than an ordering temperature, and can have the wrong sign where couplings compete.", "With the same couplings, quantum spins S would have mean-field and Curie–Weiss temperatures (S + 1)/S times as large as these classical ones.", "The remaining notes are on the crystal's structure and ground state.", "r²SCAN binds trivalent Yb too weakly, by about 0.6 eV for each Yb atom beyond its usual error, and divalent YbCl₂ by 0.4, in our tests against measurement. It also puts Yb's filled 4f levels too high, which narrows the gap of a compound of divalent Yb or closes it.", "Beside the open 4f shell of trivalent Ce, Eu or Yb, the gap in r²SCAN usually opens at the 4f levels, and was 4 to 8 times too narrow in our tests on five oxides.", "With spin–orbit coupling a gap in r²SCAN is usually too narrow, so it needn't be nearer the real one than the gap without.", "r²SCAN can choose the wrong magnetic order, or give one to a crystal that really has none."], "caution": "Some of these results are doubtful; see the notes after them.", "values": {"neel_temperature_K": null}, "structure": {"cell": {"a": 11.916}, "sites": [["Yb", "24c", 0.125, 0, 0.25], ["Al", "16a", 0, 0, 0], ["Al", "24d", 0.375, 0, 0.25], ["O", "96h", 0.0301, 0.0519, 0.6493]], "relaxed_in": "r²SCAN", "starting_structure": "a measured one from the Crystallography Open Database"}, "ground_state": {"method": "r²SCAN", "program": "dft", "energy_above_hull_meV_per_atom": 0, "magnetic_order": "antiferromagnetic", "kind_of_order_is_decided_in_this_method": false}, "notes_on_the_results": {"notes": ["Because of the f moments of Yb, none of the figures below is given as a value.", "They are fitted to E = −Σ J e·e over pairs of unit vectors, so a positive J favours parallel spins. There are 6 couplings, out to 7.0 Å, which take in those of longer bonds. The fit misses the energies by 0.00 meV per spin, where those energies span 0.65 meV per spin. The spins are Yb 1.0 μB, by the orders' net moments. Spin–orbit coupling is left out, and the functional describes the f moments of Yb badly, so what follows may be far from the truth.", "The chief couplings in meV, each with the first atom's number of such neighbours and how their spins lie: Yb–Yb +0.13 (4 at 3.65 Å, parallel), +0.01 (8 at 5.57 Å, opposed), +0.01 (2 at 5.96 Å, opposed), −0.08 (4 at 6.66 Å, opposed), 0.00 (4 at 6.66 Å, parallel), +0.01 (4 at 6.99 Å, parallel).", "All of one atom's couplings add up to: Yb +0.74 meV. In such a sum each counts as positive where it favours this order. In the model, parallel spins lie 0.20 meV per spin above this order, with the structure held.", "In the model this order is stable against every small turn, so no spiral, canting or other order lies lower.", "In a classical Monte Carlo (UppASD) it orders at 2.1 K, against 2.9 K in mean field. The Curie–Weiss temperature is +1.3 K for these classical spins.", "Magnons, by UppASD's linear spin-wave theory without anisotropy: their band is 2.0 meV wide, and long waves travel at 0.33 km/s.", "The remaining notes are on the crystal's structure and ground state.", "The magnetic order is undecided, since the lowest states are too close to rank with confidence.", "The gap depends on the order: in r²SCAN and on the same k-points, another state, with a net moment of 3.0 μB per formula unit, has a gap that is 0.09 eV narrower.", "The ground state's band edges weren't searched for again with spin–orbit coupling, so its gap with that may be too wide."]}, "run_times": {"this_property": ["r²SCAN single point, 11 runs (spin-polarised): from 14 s (80 atoms, 3×3×3 k-mesh) to 1.8 min (160 atoms, 8 k-points) on 16 vCPUs, summing to 7.5 min.", "UppASD, classical Heisenberg Monte Carlo temperature scan with the model's ground state and spin waves (12 spins and 156 couplings per cell, supercells of some thousands of spins): 17 s on 16 vCPUs (Intel Xeon).", "Together these used 2.1 vCPU-hours."]}}